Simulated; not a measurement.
{"formula": "Y2MnPt3Si4", "space_group": "P-4m2", "property": "magnetic moments under pressure", "method": {"name": "r²SCAN, from cells of slightly less and more volume with the shape and atoms relaxed, at 0 K", "program": "dft", "known_error": "In our tests of r²SCAN on three strongly magnetic metals, the net moment's fall with pressure was within 12% of the measured one in two of them, but three times too small in YFe₂, and in 29 crystals whose d ln m/d ln V was 1 or more, another meta-GGA found no magnetic order in half, and typically differed by a factor of two in the rest."}, "notes": ["The values leave out spin–orbit coupling.", "The remaining notes are on the crystal's structure and ground state.", "r²SCAN can give a metal moments that are too large, or that the real one lacks, and can choose the wrong order."], "caution": "The crystal's structure or ground state is in some doubt; see the notes after the results.", "values": {"log_moment_slope_with_log_volume": 0.91, "hydrostatic_bulk_modulus_GPa": 146}, "structure": {"cell": {"a": 4.068, "c": 10.315}, "sites": [["Y", "2g", 0, 0.5, 0.2502], ["Mn", "1a", 0, 0, 0], ["Pt", "1b", 0.5, 0.5, 0], ["Pt", "2g", 0, 0.5, 0.6261], ["Si", "1c", 0.5, 0.5, 0.5], ["Si", "1d", 0, 0, 0.5], ["Si", "2g", 0, 0.5, 0.8591]], "relaxed_in": "r²SCAN", "starting_structure": "a calculated one from the Alexandria database"}, "ground_state": {"method": "r²SCAN", "program": "dft", "energy_above_hull_meV_per_atom": 0, "magnetic_order": "antiferromagnetic"}, "notes_on_the_results": {"notes": ["With 2% less and more volume (steps of 0.02 in ln V), and the shape and atoms relaxed, in the same magnetic order, the pressure changes by +3.06 and −2.79 GPa, which is a bulk modulus of 146 GPa. Each 1% of volume changes a by 0.38% and c by 0.23%.", "The integral of the spin density's size, which is 0.43 μB per atom, changes by −1.88% when squeezed and by +1.76% when stretched, so d ln m/d ln V is 0.91.", "The remaining notes are on the crystal's structure and ground state.", "In its magnetic order, a distortion shifts atoms by up to 0.01 Å, which is averaged out in the structure that is given."]}, "run_times": {"this_property": ["r²SCAN relaxation in a fixed cell, 6 runs (20 atoms, 280 k-points, spin-polarised): from 86 s (2 steps) to 2.4 min (4 steps) on 16 vCPUs (AMD EPYC), summing to 11 min."]}}